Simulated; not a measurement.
{"formula": "RbAlCl4", "space_group": "Pnma", "property": "spin–orbit splittings at the band edges", "method": {"name": "r²SCAN with spin–orbit coupling", "program": "dft", "known_error": "In our tests on 11 semiconductors with no atom heavier than tellurium, r²SCAN's split-off energies were typically 5% under the measured ones (in Carrier and Wei, arXiv:cond-mat/0403409), while its gaps are usually too narrow, and its spin splittings have had only one test against measurement (Sakano et al., arXiv:1205.3005)."}, "notes": ["The bands, and so the gap, were made self-consistent with spin–orbit coupling, with no atom moved.", "The crystal has an inversion, which with time reversal keeps every level twofold, so no band's spins are split.", "The remaining notes are on the crystal's structure and ground state.", "The gap of a halide in r²SCAN+rVV10 is typically 25 to 35% too narrow, by our tests."], "values": {"r²SCAN_gap_without_the_coupling_eV": 6.21, "r²SCAN_gap_with_the_coupling_eV": 6.21, "valence_top_at": "Γ", "conduction_bottom_at": "Γ", "valence_spin_splitting_meV": 0, "valence_spin_splitting_coefficient_α_eV_Å": 0, "conduction_spin_splitting_meV": 0, "conduction_spin_splitting_coefficient_α_eV_Å": 0}, "structure": {"cell": {"a": 10.961, "b": 6.966, "c": 9.16}, "sites": [["Rb", "4c", 0.1826, 0.25, 0.1771], ["Al", "4c", 0.0696, 0.25, 0.6892], ["Cl", "4c", 0.2278, 0.25, 0.5526], ["Cl", "4c", 0.4035, 0.25, 0.933], ["Cl", "8d", 0.0774, 0.002, 0.8276]], "relaxed_in": "r²SCAN+rVV10", "starting_structure": "a calculated one from the Materials Project"}, "ground_state": {"method": "r²SCAN+rVV10", "program": "dft", "energy_above_hull_meV_per_atom": 0, "magnetic_order": "none"}, "notes_on_the_results": {"notes": ["Without the coupling, neither edge is a threefold level that lies clear of the other bands, so no split-off energy is given."]}, "run_times": {"this_property": ["r²SCAN single point (24 atoms, 16 k-points): 24 s on 4 vCPUs (Intel Xeon).", "r²SCAN single point (24 atoms, 60 k-points): 12 s on 16 vCPUs (Intel Xeon).", "r²SCAN single point with band energies (24 atoms, 16 k-points, bands at 40 k-points): 17 s on 16 vCPUs (Intel Xeon).", "r²SCAN single point with band energies (24 atoms, 16 k-points, bands at 4 k-points): 26 s on 4 vCPUs (Intel Xeon).", "r²SCAN+SOC single point with band energies (24 atoms, 16 k-points, with a search for the band edges over many further k-points): 68 s on 16 vCPUs (Intel Xeon).", "Together these used 29 vCPU-minutes."]}}